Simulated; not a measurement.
{"formula": "Hf2Nb2C3", "space_group": "C2/m", "property": "plasma frequency and Fermi velocity", "method": {"name": "r²SCAN", "program": "The DFT code and BoltzTraP2 26.3.1", "known_error": "In our tests on 28 metals, its plasma frequencies missed the measured ones by 13% in the median and were mostly too high, most of all in the magnets Fe and FeSn, at 1.7 and 2.6 times the measured."}, "notes": ["BoltzTraP2 interpolated the bands from 614 irreducible k-points. The sums over the Fermi surface are at 300 K, without spin–orbit coupling. The plasma frequency is Drude's, unscreened. All electrons are taken to have one mean free path λ, which isn't calculated. Correlations that make electrons heavier are left out."], "values": {"plasma_frequency_eV": 3.79, "rms_fermi_velocity_1e5_m_per_s": 4.97, "resistivity_times_mean_free_path_1e-16_ohm_m2": 17.9, "lowest_plasma_frequency_eV": 3.12, "highest_plasma_frequency_eV": 4.59, "resistivity_times_mean_free_path_along_best_axis_1e-16_ohm_m2": 12.6, "resistivity_times_mean_free_path_along_worst_axis_1e-16_ohm_m2": 25.3}, "structure": {"cell": {"a": 10.813, "b": 3.239, "c": 5.512, "beta": 103.17}, "sites": [["Hf", "4i", 0.379, 0, 0.1329], ["Nb", "4i", 0.1386, 0, 0.3578], ["C", "2a", 0, 0, 0], ["C", "4i", 0.2502, 0, 0.749]], "relaxed_in": "r²SCAN", "starting_structure": "a calculated one from the Alexandria database"}, "ground_state": {"method": "r²SCAN", "program": "dft", "energy_above_hull_meV_per_atom": 20, "magnetic_order": "none"}, "notes_on_the_results": {"notes": ["The plasma frequency is 4.59 eV along b, 3.50 at 30° from the normal to the ab plane and 3.12 at 6° from [10−1], with a root mean square of 3.79. On their own k-mesh, these sums have 0.30 states per eV and atom at the Fermi level.", "The resistivity times λ is 12.6 × 10⁻¹⁶ Ω m² along b, 20.6 at 27° from [101] and 25.3 at 10° from [10−1], with a harmonic mean of 17.9."]}, "run_times": {"this_property": ["r²SCAN single point with band energies, 3 runs (7 atoms, 432 k-points): from 7 s (bands at 257 k-points) to 12 s (bands at 614 k-points) on 16 vCPUs (AMD EPYC), summing to 28 s.", "BoltzTraP2, band interpolation and Boltzmann transport, 2 runs (7 atoms, 4 bands): 4 s (257 irreducible k-points) and 4 s (614 irreducible k-points) on 4 vCPUs (AMD EPYC).", "Together these used 8.0 vCPU-minutes."]}}